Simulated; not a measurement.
{"material": "amorphous Zr₆₁Si₂₉Y₁₀ oxide", "family": "amorphous high-κ oxides", "design": {"base": "Zr", "second": "Y", "second_percent": 10, "third": "Si", "third_percent": 29, "fourth": null, "fourth_percent": 0, "nitrogen": 0}, "nominal_atomic_percent": {"O": 66.1, "Si": 9.83, "Y": 3.39, "Zr": 20.68}, "method": "One cell of this glass, which learned potentials quenched from the melt and DFT then relaxed. One cell's values scatter about the glass's. Springs kept the hot anions from pairing. So fast a quench leaves more disorder than a real glass has, and the composition may really crystallise or unmix. VASP then calculated the cells in r²SCAN+rVV10 at one k-point, without spin. A cell counts as relaxed if no force is over 0.15 eV/Å. A learned potential proposes how the ions follow a strain or a field, and directions in which it slides are pinned. That can leave one cell's modulus a fifth too high. The moduli are Voigt's averages, an upper bound. Neighbours are counted within 1.32 times the cation's usual distance to its three nearest anions, and their means are over the cations. The mean bond length averages each kind of bond's median. The formation energy is from the elements' crystals and molecules, whose runs had their own cutoff and k-meshes, with no correction. The electrons' responses are plain r²SCAN's. The spectrum is of independent electrons on a finer mesh, with the empty bands raised by HSE06's shift. Tauc's line is fitted where α is 30,000 to 200,000 per cm, and no gap is given where it ends well below the cells' lowest transitions. The index is at 633 nm, from ε∞ in a finite field, with that spectrum's dispersion.", "check_against_measurements": {"summary": "Against measurements on dense films and bulk glasses of oxides and oxynitrides, this method's mean error, and its root-mean-square error in a change, were: density 1% low and 5% (45 cases); Young's modulus 18% low and 21% (29 cases); index 1% high and 3% (34 cases); dielectric constant κ 3% low and 37% (76 cases); Tauc gap 13% low and 23% (31 cases, and 1 with no value). Over amorphous materials of all sorts, they were 1% high and 2% for 50 bond lengths, and 1% high and 13% for 53 coordination numbers. No formation energy or thermal conductivity was compared.", "properties": {"density": {"bar": "met", "least_change_taken_as_resolved": "12%"}, "Young's modulus": {"bar": "missed, with an error in a change of 21% (23% among films), against a bar of 11% and 64% for predicting no change", "least_change_taken_as_resolved": "26%"}, "refractive index": {"bar": "missed, with an error in a change of 4.1% among films, against a bar of 3.5% and 19% for predicting no change", "least_change_taken_as_resolved": "7%"}, "dielectric constant κ": {"bar": "missed, with an error in a change of 37% (45% among films), against a bar of 15% and 90% for predicting no change", "least_change_taken_as_resolved": "57%"}, "Tauc gap": {"bar": "missed, with an error in a change of 23%, against a bar of 9% and 39% for predicting no change", "least_change_taken_as_resolved": "26%"}, "mean bond length": {"bar": "missed, with an error in a change of 2.7% among films, against a bar of 2% and 22% for predicting no change", "least_change_taken_as_resolved": "4%"}, "mean coordination number": {"bar": "missed, with an error in a change of 13% (15% among films), against a bar of 10% and 69% for predicting no change", "least_change_taken_as_resolved": "17%"}}}, "known_limit": "In the comparison with measurements, five of nine films with much La or Zr had a calculated κ of 1.6 to 1.8 times the measured one, though two of LaLuO₃ had a third too little. So a rise in κ that comes from adding either may not be real.", "atoms_in_the_cell": {"O": 65, "Si": 10, "Y": 2, "Zr": 21}, "density_g_per_cm3": 4.588, "youngs_modulus_gpa": 127.549, "mean_coordination": 5.727, "mean_bond_length_angstrom": 2.048, "formation_energy_ev_per_atom": -3.452, "static_dielectric_constant": 14.915, "refractive_index": 1.984, "tauc_gap_ev": 5.095, "bulk_modulus_gpa": 105.237, "shear_modulus_gpa": 49.133, "electronic_dielectric_constant": 3.824, "hse06_gap_between_levels_at_gamma_ev": 4.992, "failures": [], "structure_from_the_learned_potential": {"cubic_cell_side_angstrom": 10.735, "positions_angstrom": {"O": [[10.018, 7.095, 3.976], [6.691, 10.395, 0.639], [9.19, 4.025, 0.082], [3.171, 3.848, 1.992], [1.884, 0.033, 7.141], [8.134, 6.152, 5.527], [10.031, 8.576, 10.092], [5.735, 4.87, 1.667], [9.192, 7.648, 1.741], [5.084, 1.876, 0.268], [4.675, 2.679, 4.117], [1.529, 4.288, 8.211], [7.3, 1.23, 4.275], [9.181, 5.832, 8.227], [3.006, 1.266, 1.878], [9.165, 10.262, 3.786], [10.385, 10.687, 8.538], [4.155, 9.49, 7.597], [1.766, 1.029, 4.29], [6.693, 6.788, 7.561], [1.05, 9.844, 1.544], [3.114, 5.779, 3.694], [7.56, 6.9, 10.025], [4.21, 8.301, 2.774], [3.391, 5.902, 7.572], [1.521, 4.178, 0.012], [9.148, 8.676, 6.023], [6.246, 7.698, 1.255], [6.511, 4.289, 4.443], [8.89, 0.416, 6.56], [0.886, 9.156, 4.737], [1.712, 1.05, 10.228], [6.698, 1.597, 7.592], [6.856, 9.13, 3.396], [0.129, 2.066, 6.041], [3.621, 9.775, 4.828], [8.267, 5.382, 3.038], [9.688, 3.032, 8.192], [10.692, 2.908, 3.58], [7.392, 2.252, 9.879], [4.511, 7.006, 9.52], [9.152, 10.131, 1.267], [4.811, 0.885, 5.829], [0.296, 8.174, 7.549], [5.234, 3.667, 7.082], [0.818, 6.48, 9.516], [6.053, 9.256, 6.078], [6.037, 6.674, 3.75], [4.097, 7.341, 5.656], [10.617, 5.355, 2.016], [1.736, 9.02, 9.661], [6.727, 4.781, 9.249], [2.963, 6.426, 0.651], [8.072, 2.155, 1.74], [3.796, 1.836, 8.855], [7.834, 9.856, 9.164], [1.561, 7.564, 2.612], [5.313, 0.358, 2.442], [4.125, 10.153, 10.711], [1.33, 6.643, 5.635], [4.286, 4.24, 10.069], [10.548, 4.669, 6.208], [2.148, 3.485, 5.038], [8.39, 3.16, 5.849], [9.627, 1.477, 10.437]], "Si": [[5.188, 0.343, 0.795], [4.623, 10.038, 6.096], [1.012, 2.377, 4.662], [0.495, 8.035, 9.147], [9.535, 6.347, 2.613], [9.823, 3.234, 6.59], [7.238, 5.739, 4.312], [7.622, 6.028, 8.625], [5.806, 8.023, 2.807], [8.542, 2.565, 0.231]], "Y": [[8.627, 3.141, 3.623], [2.842, 8.607, 0.989]], "Zr": [[8.467, 0.876, 8.545], [2.901, 0.081, 8.794], [1.872, 5.446, 2.007], [5.599, 2.868, 8.916], [0.092, 10.177, 6.589], [3.026, 2.493, 0.35], [3.693, 0.957, 3.742], [6.155, 2.521, 5.805], [5.75, 5.942, 0.039], [10.555, 4.525, 9.411], [7.821, 9.951, 5.364], [10.558, 9.018, 2.939], [9.988, 6.827, 6.06], [2.834, 5.511, 9.495], [4.835, 7.434, 7.453], [4.624, 4.503, 3.252], [8.003, 8.772, 0.087], [2.629, 7.879, 4.424], [7.568, 0.201, 2.483], [0.08, 10.574, 10.614], [2.016, 4.933, 6.363]]}}, "structure_relaxed_by_dft": {"cubic_cell_side_angstrom": 10.731, "positions_angstrom": {"O": [[10.018, 7.095, 3.964], [6.696, 10.398, 0.644], [9.184, 4.033, 0.083], [3.155, 3.833, 2.008], [1.895, 0.054, 7.127], [8.149, 6.138, 5.524], [10.025, 8.58, 10.088], [5.713, 4.873, 1.682], [9.184, 7.649, 1.73], [5.087, 1.884, 0.282], [4.676, 2.662, 4.124], [1.532, 4.284, 8.212], [7.296, 1.23, 4.285], [9.184, 5.827, 8.235], [3.029, 1.236, 1.868], [9.149, 10.256, 3.785], [10.397, 10.693, 8.542], [4.142, 9.481, 7.603], [1.759, 1.01, 4.262], [6.698, 6.771, 7.547], [1.059, 9.846, 1.547], [3.099, 5.78, 3.701], [7.547, 6.905, 10.021], [4.2, 8.305, 2.78], [3.39, 5.902, 7.562], [1.524, 4.201, 0.02], [9.139, 8.676, 6.013], [6.242, 7.698, 1.264], [6.505, 4.29, 4.445], [8.903, 0.421, 6.558], [0.873, 9.142, 4.736], [1.712, 1.059, 10.232], [6.705, 1.593, 7.582], [6.851, 9.127, 3.412], [0.129, 2.063, 6.018], [3.605, 9.768, 4.834], [8.25, 5.393, 3.032], [9.689, 3.027, 8.185], [10.687, 2.895, 3.548], [7.392, 2.251, 9.873], [4.511, 7.005, 9.507], [9.159, 10.131, 1.269], [4.817, 0.871, 5.833], [0.299, 8.185, 7.546], [5.218, 3.658, 7.083], [0.83, 6.488, 9.524], [6.043, 9.233, 6.088], [6.025, 6.679, 3.764], [4.084, 7.353, 5.657], [10.604, 5.343, 2.006], [1.736, 9.027, 9.659], [6.721, 4.778, 9.257], [3.012, 6.42, 0.663], [8.06, 2.159, 1.744], [3.808, 1.824, 8.863], [7.834, 9.855, 9.154], [1.547, 7.553, 2.588], [5.324, 0.347, 2.452], [4.133, 10.147, 10.7], [1.333, 6.637, 5.636], [4.279, 4.237, 10.066], [10.557, 4.666, 6.202], [2.149, 3.477, 5.012], [8.388, 3.16, 5.839], [9.625, 1.487, 10.442]], "Si": [[5.188, 0.345, 0.8], [4.615, 10.022, 6.101], [1.014, 2.365, 4.634], [0.496, 8.039, 9.145], [9.527, 6.344, 2.603], [9.82, 3.234, 6.582], [7.229, 5.743, 4.318], [7.619, 6.021, 8.627], [5.798, 8.026, 2.816], [8.534, 2.57, 0.235]], "Y": [[8.622, 3.153, 3.617], [2.849, 8.612, 0.986]], "Zr": [[8.473, 0.881, 8.541], [2.902, 0.081, 8.794], [1.868, 5.448, 1.997], [5.602, 2.873, 8.918], [0.104, 10.188, 6.579], [3.025, 2.492, 0.357], [3.702, 0.933, 3.749], [6.158, 2.514, 5.805], [5.736, 5.952, 0.056], [10.556, 4.529, 9.41], [7.806, 9.958, 5.372], [10.548, 9.019, 2.926], [9.997, 6.841, 6.054], [2.836, 5.514, 9.487], [4.838, 7.431, 7.452], [4.608, 4.493, 3.271], [8.0, 8.771, 0.087], [2.62, 7.868, 4.418], [7.57, 0.206, 2.492], [0.081, 10.578, 10.619], [2.023, 4.92, 6.354]]}}, "run_times": ["melt and quench on the learned potential PET-MAD-S 1.6 (with VASP's single points, to correct its pressure), 6 runs (98 to 103 atoms): 6,586 to 7,654 s each on 4 vCPUs (AMD EPYC).", "r²SCAN+rVV10 relaxation in VASP, 6 runs (98 to 103 atoms): 299 to 1,229 s each on 16 vCPUs (AMD EPYC).", "r²SCAN response to a field in VASP, 4 runs (98 to 103 atoms): 1,284 to 2,010 s each on 16 vCPUs (AMD EPYC).", "r²SCAN+rVV10 force constants in VASP, 4 runs (98 to 103 atoms): 430 to 683 s each on 16 vCPUs (AMD EPYC, Intel Xeon).", "r²SCAN+rVV10 elastic constants in VASP, 6 runs (98 to 103 atoms): 656 to 1,154 s each on 16 vCPUs (AMD EPYC).", "HSE06 levels in VASP, 4 runs (98 to 103 atoms): 203 to 332 s each on 16 vCPUs (AMD EPYC, Intel Xeon).", "r²SCAN optical spectrum in VASP, 4 runs (98 to 103 atoms): 575 to 1,023 s each on 16 vCPUs (AMD EPYC)."]}